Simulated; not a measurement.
{"formula": "BaSr2BiN", "space_group": "P4/mmm", "property": "relaxed structure and formation energy", "method": {"name": "r²SCAN+rVV10", "program": "our DFT code"}, "notes": ["A learned potential took the relaxation's first steps, and DFT finished it. No distortion of lower symmetry was looked for, except any that an order of spins or orbitals brings, so the crystal may be unstable against one.", "The hull is built from a list of measured and predicted phases of these elements, in the same method. Most of those were relaxed by a learned potential and then loosely by DFT, which in a few left the potential's cell as it was.", "Without spin–orbit coupling, which lowers free atoms of Tl, Pb, Bi and Po, the cohesive energy is too high.", "The formation energy is relative to bcc Ba, fcc Sr (ferromagnetic in r²SCAN+rVV10, unlike the real metal; the moments lower that metal by about 8 meV per Sr atom), rhombohedral Bi and N₂ molecules.", "Our list of phases has no other structure of this formula, so none was compared."], "caution": "Some of these results are doubtful; see the notes after them.", "values": {"formation_energy_eV_per_atom": -1.058, "energy_above_hull_meV_per_atom": 45, "cohesive_energy_eV_per_atom": 3.75, "band_gap_eV": 0.0, "states_at_fermi_level_per_eV_per_atom": 0.016, "unenhanced_sommerfeld_coefficient_mJ_per_K2_per_mol_of_atoms": 0.04, "density_g_per_cm3": 5.92, "volume_Å3_per_atom": 30.03, "magnetic_order": "none", "formation_energy_with_spin_orbit_eV_per_atom": -1.044, "band_gap_with_spin_orbit_eV": 0.0, "states_at_fermi_level_with_spin_orbit_per_eV_per_atom": 0.015, "dimensions_of_bonding": 3, "is_polar": false, "nearest_neighbours_Å": {"Sr–N": 2.62, "Ba–N": 2.73, "Ba–Bi": 3.71}, "neighbours": {"Ba": "2 N at 2.73 Å (180° apart) and 4 Bi at 3.71 Å", "Sr": "2 N at 2.62 Å (180° apart), 4 Sr at 3.71 Å, 4 Ba at 3.78 Å and 4 Bi at 3.78 Å", "Bi": "4 Ba at 3.71 Å and 8 Sr at 3.78 Å [cuboctahedron]", "N": "4 Sr at 2.62 Å and 2 Ba at 2.73 Å [NSr₄Ba₂ octahedron]"}, "lowest_mixture_of_other_formulas": [{"formula": "Sr3BiN", "space_group": "Pm-3m", "share_of_atoms": 0.667, "formation_energy_eV_per_atom": -1.11, "structure_is_from": "the Materials Project"}, {"formula": "Ba3BiN", "space_group": "P6_3/mmc", "share_of_atoms": 0.333, "formation_energy_eV_per_atom": -1.087, "structure_is_from": "the Materials Project"}], "energy_above_that_mixture_meV_per_atom": 45}, "structure": {"cell": {"a": 5.247, "c": 5.453}, "sites": [["Ba", "1a", 0, 0, 0], ["Sr", "2e", 0, 0.5, 0.5], ["Bi", "1c", 0.5, 0.5, 0], ["N", "1b", 0, 0, 0.5]], "relaxed_in": "r²SCAN+rVV10", "before_relaxation": {"source": "a calculated one from the Alexandria database", "space_group": "P4/mmm", "cell": {"a": 5.299, "c": 5.57}, "sites": [["Ba", "1a", 0, 0, 0], ["Sr", "2e", 0, 0.5, 0.5], ["Bi", "1c", 0.5, 0.5, 0], ["N", "1b", 0, 0, 0.5]]}}, "notes_on_the_results": {"notes": ["The values with spin–orbit coupling rest on a further run, with no atom moved. All the others leave it out. In our tests on six compounds, our DFT code and VASP differed by 0.01 eV per atom on average in the coupling's effect on the formation energy. The coupling's change in the states at the Fermi level is only rough, above all near a band's edge, since its tetrahedra aren't corrected for the bands' curvature. The states vary steeply with energy near the Fermi level, so their average can be far from the density at that level itself.", "The states at the Fermi level are averaged over about 0.1 eV. The mesh of k-points doesn't resolve so few, so they and the Sommerfeld coefficient are only rough.", "No moments survive from a start with parallel spins.", "Any gap is under 0.05 eV, as the valence and conduction bands touch or nearly do.", "With spin–orbit coupling it has no gap, as the valence and conduction bands overlap by at least 0.02 eV. Without it there is none, as they touch.", "Its bands, in r²SCAN+rVV10, touch or overlap only slightly, and that functional can close a real gap."], "on_the_method": {"known_error": "On compounds with a large volume per atom in our tests, it missed measured formation enthalpies by 0.06 eV per atom and volumes by 1.7% on average. Its competing phases and elements may have used any of our builds. Put on one zero, their energies agreed within 0.13 meV per atom in nine of ten, but about one magnetic run in fifty ended in another state."}}, "run_times": {"relaxation_and_ground_state": ["The learned potential PET-MAD, first guess at the structure, which DFT may not use (5 atoms): 13 s on 4 vCPUs (Intel Xeon).", "Our DFT code, r²SCAN+rVV10 single point, 4 runs (5 atoms): from 6 s (200 k-points, light settings) to 14 s (588 k-points) on 4 vCPUs (AMD EPYC), summing to 39 s.", "Our DFT code, r²SCAN+rVV10 relaxation (5 atoms, 250 k-points, 4 steps): 14 s on 4 vCPUs (AMD EPYC).", "Our DFT code, r²SCAN+rVV10 single point with band energies, 3 runs (5 atoms, 288 k-points): from 9 s (bands at 3 k-points) to 17 s (bands at 153 k-points) on 4 vCPUs (AMD EPYC), summing to 35 s.", "Our DFT code, r²SCAN+rVV10 single point with band energies (5 atoms, 288 k-points, bands at 461 k-points): 8 s on 16 vCPUs (AMD EPYC).", "Our DFT code, r²SCAN+rVV10 single point with density of states (5 atoms, 128 k-points, 1,024-point k-mesh for the density of states): 10 s on 4 vCPUs (AMD EPYC).", "Our DFT code, r²SCAN+rVV10+SOC single point with density of states (5 atoms, 128 k-points, 1,024-point k-mesh for the density of states): 27 s on 16 vCPUs (AMD EPYC).", "Our DFT code, r²SCAN+rVV10+SOC single point with band energies (5 atoms, 128 k-points, bands at 14 k-points): 16 s on 4 vCPUs (AMD EPYC).", "Together these used 18 vCPU-minutes."]}}